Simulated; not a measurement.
{"formula": "SrCa3O4", "space_group": "Pm-3m", "property": "Seebeck coefficient against doping and temperature", "of": {"carriers": "electrons"}, "method": {"name": "Boltzmann equation at a constant relaxation time, on r²SCAN's bands with spin–orbit coupling", "program": "The DFT code and BoltzTraP2 26.3.1", "known_error": "In our only tests with gaps over 1 eV in r²SCAN, on three oxides and TiCoSb, whose gaps reach 2.2 eV, it fell short of all 14 measured coefficients, typically by a third."}, "notes": ["BoltzTraP2 interpolated the bands from 109 k-points that symmetry leaves distinct, and misses further points near the edges by about 1 meV.", "Each mass is that of one parabolic band with as many electrons and the same conductivity or Seebeck coefficient.", "While one sign of carrier conducts, the coefficient depends on how the relaxation time changes with energy, and not on its length. The second set of values has scattering in proportion to the density of states, which in doped crystals missed measurements by more, nearly always falling short, and sometimes had the wrong sign.", "The highest power factor is sought among the dopings of 10¹⁷ to 10²¹ per cm³ that give the coefficient the carriers' own sign, and leave the Fermi level within 0.5 eV of the gap.", "Doping only moves the Fermi level in the static crystal's bands, which is crude at 10²¹ per cm³. Phonon drag and polarons are left out, and whether the crystal can be so doped or so heated isn't calculated.", "The remaining notes are on the crystal's structure and ground state.", "The gap in r²SCAN is typically 20 to 30% too narrow, by our tests."], "values": {"net_doping_per_cm3": [1e+18, 1e+19, 1e+20, 1e+21], "seebeck_coefficient_microvolt_per_K": {"300 K": [-531, -335, -153, -39], "600 K": [-621, -423, -231, -77], "900 K": [-673, -475, -280, -109]}, "seebeck_coefficient_with_scattering_by_density_of_states_microvolt_per_K": {"300 K": [-480, -286, -117, -25], "600 K": [-574, -377, -189, -51], "900 K": [-626, -428, -236, -76]}, "conductivity_over_relaxation_time_1e18_per_ohm_m_s": {"300 K": [0.048, 0.48, 4.8, 47], "600 K": [0.048, 0.48, 4.8, 47], "900 K": [0.048, 0.48, 4.8, 46]}, "fermi_level_above_the_conduction_band_bottom_eV": {"300 K": [-0.09, -0.03, 0.05, 0.27], "600 K": [-0.24, -0.12, 0.01, 0.26], "900 K": [-0.41, -0.23, -0.04, 0.25]}, "conductivity_mass_in_electron_masses": {"300 K": [0.58, 0.58, 0.58, 0.59], "600 K": [0.58, 0.58, 0.58, 0.6], "900 K": [0.59, 0.59, 0.59, 0.61]}, "seebeck_mass_in_electron_masses": {"300 K": [1.3, 1.3, 1.3, 1.3], "600 K": [1.3, 1.3, 1.3, 1.3], "900 K": [1.3, 1.3, 1.3, 1.3]}, "highest_power_factor_over_relaxation_time_1e10_W_per_m_K2_s": {"300 K": 11, "600 K": 32, "900 K": 57}, "doping_at_that_power_factor_per_cm3": {"300 K": 1e+20, "600 K": 4e+20, "900 K": 7e+20}, "seebeck_coefficient_at_that_power_factor_microvolt_per_K": {"300 K": -129, "600 K": -134, "900 K": -136}, "gap_of_these_bands_eV": 3.86}, "structure": {"cell": {"a": 4.901}, "sites": [["Sr", "1a", 0, 0, 0], ["Ca", "3c", 0, 0.5, 0.5], ["O", "1b", 0.5, 0.5, 0.5], ["O", "3d", 0.5, 0, 0]], "relaxed_in": "r²SCAN", "starting_structure": "a calculated one from the Materials Project"}, "ground_state": {"method": "r²SCAN", "program": "dft", "energy_above_hull_meV_per_atom": 45, "magnetic_order": "none"}, "notes_on_the_results": {"notes": ["The bands have a gap of 3.86 eV, against a gap of 3.90 eV without spin–orbit coupling.", "Within 0.3 eV of their bottom, the conduction bands have minima at Γ (one valley, shared by 3 bands)."]}, "run_times": {"this_property": ["r²SCAN+SOC single point with band energies, 2 runs (8 atoms, 5×5×5 k-mesh): 9 s (bands at 17 k-points) and 14 s (bands at 28 k-points) on 4 vCPUs (AMD EPYC).", "r²SCAN+SOC single point with band energies (8 atoms, 5×5×5 k-mesh, bands at 88 k-points): 13 s on 16 vCPUs (AMD EPYC).", "BoltzTraP2, band interpolation and Boltzmann transport (8 atoms, 13 bands, 109 irreducible k-points): 7 s on 4 vCPUs (AMD EPYC).", "BoltzTraP2, band interpolation and search for valleys (8 atoms, 13 bands, 109 irreducible k-points): 4 s on 4 vCPUs (AMD EPYC).", "Together these used 5.7 vCPU-minutes."]}}